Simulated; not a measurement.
{"formula": "CsAgYCl6", "space_group": "C2", "property": "relaxed structure and formation energy", "method": {"name": "r²SCAN+rVV10", "program": "dft"}, "notes": ["The hull is built from a list of measured and predicted phases of these elements, in the same method. Most of those were relaxed by a learned potential and then loosely by DFT, which in a few left the potential's cell as it was.", "In our tests the cohesive energies of 22 transition metals missed by 0.4 eV per atom on average, and a compound carries its elements' errors in proportion.", "A label such as Cl1 counts that element's sites, in the structure's order.", "The formation energy is relative to bcc Cs, fcc Ag, hcp Y (ferromagnetic in r²SCAN+rVV10, unlike the real metal; the moments lower that metal by about 40 meV per Y atom) and Cl₂ molecules.", "Our list of phases has no other structure of this formula, so none was compared.", "Its gap is called direct or indirect in the zone of the magnetic cell, which is twice as large as the crystal's primitive cell and folds its bands.", "Without a U, the gap in r²SCAN+rVV10 of a compound with moments on an open d shell can be several times too narrow.", "r²SCAN+rVV10 can choose the wrong magnetic order, or give one to a crystal that really has none."], "caution": "Some of these results are doubtful; see the notes after them.", "values": {"formation_energy_eV_per_atom": -1.903, "energy_above_hull_meV_per_atom": 85, "cohesive_energy_eV_per_atom": 3.7, "band_gap_eV": 0.66, "gap_is_direct": false, "least_direct_gap_eV": 0.75, "density_g_per_cm3": 2.96, "volume_Å3_per_atom": 33.75, "magnetic_order": "antiferromagnetic", "kind_of_order_is_decided_in_this_method": false, "net_moment_μB_per_formula_unit": 0.0, "dimensions_of_bonding": 3, "is_polar": true, "nearest_neighbours_Å": {"Ag–Cl": 2.46, "Y–Cl": 2.57, "Cs–Cl": 3.41}, "neighbours": {"Cs": "8 Cl (6 at 3.41 to 3.48 and 2 at 4.36 Å) [2 more Cl at 5.03 Å]", "Ag": "6 Cl (2 at 2.46, 2 at 2.48 and 2 at 2.98 Å) [AgCl₆ octahedron, uneven bonds, angles 83 to 99°]", "Y": "6 Cl (2 at 2.57, 2 at 2.67 and 2 at 2.70 Å) [YCl₆ octahedron, angles 78 to 110°]", "Cl1": "1 Ag at 2.46 Å, 1 Y at 2.70 Å and 1 Cs at 3.41 Å", "Cl2": "1 Y at 2.57 Å, 1 Ag at 2.98 Å and 2 Cs at 3.48 and 4.36 Å", "Cl3": "1 Ag at 2.48 Å, 1 Y at 2.67 Å and 1 Cs at 3.42 Å"}, "shortest_distances_of_other_pairs_Å": {"Ag–Y": 3.88}, "lowest_mixture_of_other_formulas": [{"formula": "CsAgCl3", "space_group": "I4/mmm", "share_of_atoms": 0.556, "formation_energy_eV_per_atom": -1.413, "structure_is_from": "the Materials Project"}, {"formula": "YCl3", "space_group": "Cmcm", "share_of_atoms": 0.444, "formation_energy_eV_per_atom": -2.705, "structure_is_from": "our own calculations"}], "energy_above_that_mixture_meV_per_atom": 85}, "structure": {"cell": {"a": 7.058, "b": 11.143, "c": 7.749, "beta": 94.61}, "sites": [["Cs", "2a", 0, 0, 0], ["Ag", "2b", 0, 0.3068, 0.5], ["Y", "2b", 0, 0.6554, 0.5], ["Cl", "4c", 0.1299, 0.467, 0.6931], ["Cl", "4c", 0.1813, 0.7877, 0.729], ["Cl", "4c", 0.1866, 0.1536, 0.672]], "relaxed_in": "r²SCAN+rVV10", "before_relaxation": {"source": "a calculated one from the Alexandria database", "space_group": "C2", "cell": {"a": 7.273, "b": 11.56, "c": 7.785, "beta": 93.98}, "sites": [["Cs", "2a", 0, 0, 0], ["Ag", "2b", 0, 0.3161, 0.5], ["Y", "2b", 0, 0.6604, 0.5], ["Cl", "4c", 0.1163, 0.4751, 0.6953], ["Cl", "4c", 0.1708, 0.7877, 0.7306], ["Cl", "4c", 0.187, 0.1666, 0.6692]]}}, "notes_on_the_results": {"notes": ["DFT reaches this structure both by itself and after a learned potential has taken the relaxation's first steps. No distortion of lower symmetry was looked for, except any that an order of spins or orbitals brings, so the crystal may be unstable against one.", "The lowest orders that were compared lie within 1 meV per magnetic atom of each other, so in this method the crystal would order only below about 10 K, if at all, unless other pairs of spins couple more strongly.", "Through its 6 Cl, Ag shares edges with 3 Y. Through its 6 Cl, Y shares edges with 3 Ag. That count leaves out Cs.", "The YCl₃ in the mixture lies 29 meV per atom below a measured form, which is in space group C2/m (COD 1528118).", "The magnetic order is undecided, since the lowest states are too close to rank with confidence.", "The gap depends on the order: in r²SCAN+rVV10 and on the same k-points, another state, with a net moment of 1.0 μB per formula unit, has a gap that is 0.06 eV narrower."], "on_the_method": {"known_error": "On compounds with a large volume per atom in our tests, it missed measured formation enthalpies by 0.06 eV per atom and volumes by 1.7% on average. Its competing phases and elements may have used any of our builds. Put on one zero, their energies agreed within 0.13 meV per atom in nine of ten, but about one magnetic run in fifty ended in another state."}}, "run_times": {"relaxation_and_ground_state": ["The learned potential PET-MAD, first guess at the structure, which DFT may not use (9 atoms): 14 s on 4 vCPUs (Intel Xeon).", "r²SCAN+rVV10 single point, 5 runs (9 atoms): from 10 s (60 k-points, light settings) to 34 s (64 k-points, spin-polarised, light settings) on 4 vCPUs, summing to 88 s.", "r²SCAN+rVV10 single point, 9 runs (spin-polarised): from 12 s (18 atoms, 32 k-points, light settings) to 28 s (9 atoms, 192 k-points) on 16 vCPUs (Intel Xeon), summing to 2.9 min.", "r²SCAN+rVV10 relaxation, 2 runs (9 atoms, spin-polarised): 22 s (30 k-points, 6 steps) and 31 s (60 k-points, 7 steps) on 16 vCPUs (Intel Xeon).", "r²SCAN+rVV10 single point with band energies, 2 runs (18 atoms, 72 k-points, spin-polarised): 72 s (bands at 78 k-points) and 78 s (bands at 53 k-points) on 16 vCPUs (Intel Xeon).", "Together these used 1.8 vCPU-hours."]}}